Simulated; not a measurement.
{"formula": "Cs3In2PuBr9", "space_group": "C2/m", "property": "relaxed structure and formation energy", "method": {"name": "r²SCAN+rVV10", "program": "dft", "known_error": "On compounds of Pa to Cm in our tests, with or without rVV10, it missed over 50 measured formation enthalpies by 0.07 to 0.08 eV per atom and 147 volumes by 2.2% on average."}, "notes": ["A learned potential took the relaxation's first steps, and DFT finished it. No distortion of lower symmetry was looked for, except any that an order of spins or orbitals brings, so the crystal may be unstable against one.", "The values with spin–orbit coupling rest on a further run, with no atom moved and the spins started along c. All the others leave it out. With Pa to Cm we haven't tested the coupling's effect on the formation energy against measurement, and it can differ much between functionals and between programs.", "The hull is built from a list of measured and predicted phases of these elements, in the same method. Most of those were relaxed by a learned potential and then loosely by DFT, which in a few left the potential's cell as it was.", "In our tests the cohesive energies of Th to Cm missed by up to 1 eV per atom.", "The density takes Pu's mass number as 244.", "The states at the Fermi level are averaged over about 0.1 eV.", "A label such as Cs1 counts that element's sites, in the structure's order.", "The formation energy is relative to bcc Cs, fcc In, distorted δ-Pu (not its usual form, antiferromagnetic in r²SCAN+rVV10, unlike the real metal) and solid Br₂.", "Our list of phases has no other structure of this formula, so none was compared.", "A partly filled 5f shell has several states in r²SCAN, and a calculation can end in one that is up to 0.1 eV per atom above the lowest, with another gap and another ranking of the magnetic orders. In our tests, r²SCAN's volumes for metals with moments on plutonium ran from 6% too small to 10% too large. An order of the 5f electrons can distort a crystal far more here than it really does: in our tests it strained a cubic one by 3.5%.", "The moments on plutonium are the spins alone, without the orbital moment, which opposes the spin and is usually as large or larger. The real moments on plutonium, and their order, may be quite different, and in many such metals they vanish. With five 5f electrons plutonium's real moment is about 1 μB at most, and with six it is zero, so a larger spin here doesn't mean a larger real moment.", "Plutonium has no stable isotope, so this crystal is radioactive.", "DFT can miss strong correlation in the 5f bands of plutonium, so the real states at the Fermi level may be quite different.", "Without a U, r²SCAN+rVV10 can turn an insulating oxide or halide with moments into a metal.", "r²SCAN+rVV10 can give a metal moments that are too large, or that the real one lacks, and can choose the wrong order."], "caution": "Some of these results are doubtful; see the notes after them.", "values": {"formation_energy_eV_per_atom": -1.61, "energy_above_hull_meV_per_atom": 56, "cohesive_energy_eV_per_atom": 3.25, "band_gap_eV": 0.0, "states_at_fermi_level_per_eV_per_atom": 0.21, "unenhanced_sommerfeld_coefficient_mJ_per_K2_per_mol_of_atoms": 0.49, "density_g_per_cm3": 4.59, "volume_Å3_per_atom": 38.36, "magnetic_order": "antiferromagnetic", "kind_of_order_is_decided_in_this_method": false, "net_moment_μB_per_formula_unit": 0.0, "formation_energy_with_spin_orbit_eV_per_atom": -1.598, "band_gap_with_spin_orbit_eV": 0.0, "states_at_fermi_level_with_spin_orbit_per_eV_per_atom": 0.21, "dimensions_of_bonding": 3, "is_polar": false, "nearest_neighbours_Å": {"In–Br": 2.83, "Pu–Br": 2.86, "Cs–Br": 3.64}, "neighbours": {"Cs1 and Cs2": "10 Br at 3.64 to 4.20 Å [more Br from 4.93 Å]", "In": "6 Br at 2.83 to 3.10 Å [InBr₆ octahedron, angles 83 to 103°]", "Pu": "6 Br at 2.86 Å [PuBr₆ octahedron, angles 85 to 95°]", "Br1 and Br2": "2 In at 2.83 to 2.88 Å (180° apart) and 4 Cs at 3.78 to 4.04 Å", "Br3": "1 Pu at 2.86 Å, 1 In at 3.10 Å and 3 Cs (1 at 3.64 and 2 at 4.20 Å)", "Br4": "1 Pu at 2.86 Å, 1 In at 3.06 Å and 3 Cs (1 at 3.76, 1 at 3.81 and 1 at 4.20 Å)"}, "lowest_mixture_of_other_formulas": [{"formula": "Cs3PuBr6", "space_group": "P2_1/c", "share_of_atoms": 0.467, "formation_energy_eV_per_atom": -2.055, "structure_is_by_analogy": true}, {"formula": "Cs3In2Br9", "space_group": "P6_3/mmc", "share_of_atoms": 0.233, "formation_energy_eV_per_atom": -1.537, "structure_is_from": "Alexandria"}, {"formula": "InBr", "space_group": "Cmcm", "share_of_atoms": 0.2, "formation_energy_eV_per_atom": -0.741, "structure_is_from": "the Materials Project"}, {"formula": "CsPu2Br7", "space_group": "Pnma", "share_of_atoms": 0.1, "formation_energy_eV_per_atom": -1.999, "structure_is_by_analogy": true}], "energy_above_that_mixture_meV_per_atom": 56}, "structure": {"cell": {"a": 13.682, "b": 8.082, "c": 10.407, "beta": 90.7}, "sites": [["Cs", "2a", 0, 0, 0], ["Cs", "4i", 0.3231, 0, 0.293], ["In", "4i", 0.3331, 0, 0.8374], ["Pu", "2c", 0, 0, 0.5], ["Br", "2b", 0, 0.5, 0], ["Br", "4e", 0.25, 0.25, 0], ["Br", "4i", 0.1959, 0, 0.5984], ["Br", "8j", 0.0507, 0.2397, 0.3095]], "relaxed_in": "r²SCAN+rVV10", "before_relaxation": {"source": "a calculated one from the Alexandria database", "space_group": "P-3m1", "cell": {"a": 8.368, "c": 10.324}, "sites": [["Cs", "1a", 0, 0, 0], ["Cs", "2d", "1/3", "2/3", 0.3177], ["In", "2d", "1/3", "2/3", 0.8441], ["Pu", "1b", 0, 0, 0.5], ["Br", "3e", 0.5, 0, 0], ["Br", "6i", 0.1606, 0.8394, 0.6596]]}}, "notes_on_the_results": {"notes": ["The crystal's relaxation began in space group P-3m1 with 15 atoms in the primitive cell, and didn't keep that symmetry.", "Through its 6 Br, In shares corners with 3 In (In–Br–In 180°) and 3 Pu. Through its 6 Br, Pu shares corners with 6 In. That count leaves out Cs.", "The magnetic order is undecided, since the lowest states are too close to rank with confidence."]}, "run_times": {"relaxation_and_ground_state": ["The learned potential PET-OMat, first guess at the structure, which DFT may not use (15 atoms): 8 s on 4 vCPUs (Intel Xeon).", "r²SCAN+rVV10 single point, 6 runs (15 atoms, spin-polarised): from 38 s (36 k-points, light settings) to 1.9 min (18 k-points, light settings) on 4 vCPUs, summing to 6.7 min.", "r²SCAN+rVV10 single point, 9 runs (spin-polarised, light settings): from 14 s (15 atoms, 48 k-points) to 5.9 min (30 atoms, 32 k-points) on 16 vCPUs, summing to 14 min.", "r²SCAN+rVV10 relaxation, 10 runs (spin-polarised): from 65 s (15 atoms, 144 k-points, 2 steps) to 54 min (30 atoms, 45 k-points, 15 steps) on 16 vCPUs, summing to 2.4 h.", "r²SCAN+rVV10 relaxation (30 atoms, 72 k-points, spin-polarised, 9 steps): 48 min on 32 vCPUs (Intel Xeon).", "r²SCAN+rVV10 relaxation, with its SCF unconverged (30 atoms, 72 k-points, spin-polarised): 10 min on 16 vCPUs (Intel Xeon).", "r²SCAN+rVV10 single point with band energies (30 atoms, 72 k-points, bands at 96 k-points, spin-polarised): 9.1 min on 16 vCPUs (Intel Xeon).", "r²SCAN+rVV10 single point with density of states (30 atoms, 18 k-points, 144-point k-mesh for the density of states, spin-polarised): 3.8 min on 16 vCPUs (Intel Xeon).", "r²SCAN+rVV10+SOC single point with density of states (30 atoms, 18 k-points, 144-point k-mesh for the density of states): 50 min on 16 vCPUs (Intel Xeon).", "Together these used 88 vCPU-hours."]}}